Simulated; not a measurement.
{"formula": "Rb3InOS2", "space_group": "C2/m", "property": "Bader charges", "method": {"name": "r²SCAN+rVV10, with Bader's analysis of the density", "program": "our DFT code", "known_error": "In our tests on over 100 crystals, our DFT code's and VASP's mean charges of an element differed by 0.01 e in the median, and by about 0.3 e at most, in perchlorates, where our DFT code's match a calculation with all the electrons."}, "notes": ["A Bader charge is not an oxidation state: in a salt it's usually smaller, and in an alloy it also counts how the atoms share the space.", "Our own script averages the atoms' charges, and gives any maximum of the density on a bond between two like atoms of a non-metal or metalloid to those atoms.", "The remaining notes are on the crystal's structure and ground state.", "The gap of an oxide of Zn, Cd, In or tetravalent Sn in r²SCAN+rVV10 is often half the real one."], "values": {"mean_charges_e": {"Rb": 0.81, "In": 1.44, "O": -1.33, "S": -1.26}, "mean_basin_volumes_Å3": {"Rb": 29.0, "In": 18.0, "O": 20.6, "S": 39.2}}, "structure": {"cell": {"a": 8.636, "b": 13.712, "c": 7.038, "beta": 99.54}, "sites": [["Rb", "4g", 0, 0.1642, 0], ["Rb", "4h", 0, 0.2402, 0.5], ["Rb", "4i", 0.368, 0, 0.1802], ["In", "4i", 0.1621, 0, 0.6292], ["O", "4i", 0.0763, 0, 0.3293], ["S", "8j", 0.1958, 0.3574, 0.2282]], "relaxed_in": "r²SCAN+rVV10", "starting_structure": "a calculated one, made by putting other elements into a structure from the Materials Project or the Crystallography Open Database and relaxing it with the learned potential PET-OMat"}, "ground_state": {"method": "r²SCAN+rVV10", "program": "our DFT code", "energy_above_hull_meV_per_atom": 28, "magnetic_order": "none"}, "run_times": {"this_property": ["Our DFT code, r²SCAN+rVV10 single point with Bader charges (14 atoms, 120 k-points): 26 s on 16 vCPUs (Intel Xeon)."]}}